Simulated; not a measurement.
{"formula": "HgAsP", "space_group": "P-1", "property": "orbital make-up of the electronic states", "method": {"name": "r²SCAN+rVV10, with Löwdin's projections of the states", "program": "our DFT code", "known_error": "In our tests on 61 crystals, our DFT code and VASP agreed within 0.05 eV on a centre and 1 point on a share nine times in ten, but another choice of orbitals often changes a share by 10 to 60% of itself, and typically moves a centre by 0.1 eV, or by 0.3 for an early metal's d and 0.7 for a metal's p."}, "notes": ["Our DFT code projects the states on free atoms' orbitals, made orthogonal by Löwdin's method, and our own script averages over energy, so counts and shares are approximate.", "A shell's centre is the mean energy of the middle 80% of its filled states, over all its element's atoms, and its marks are the means around their 10% and 90% points. Its count includes its share of the bonds, so a formally empty shell has one too.", "Energies are from the Fermi level, and states are counted down to −17 eV. A shell may have gaps between its marks, so its centre is a mean and needn't be a level. Weight in a distant band can pull a mark far out, and the centre too.", "Densities of states are of both spins, and are converged to about 5%, except beside narrow peaks and in dips. Those at the Fermi level are averaged over about 0.1 eV, so beside a steep edge they take in its tail.", "These states are calculated without spin–orbit coupling, which would split Hg 5d."], "caution": "Some of these results are doubtful; see the notes after them.", "structure": {"cell": {"a": 4.407, "b": 4.449, "c": 7.696, "alpha": 68.12, "beta": 92.12, "gamma": 77.87}, "sites": [["Hg", "2i", 0.2312, 0.2387, -0.0104], ["As", "2i", 0.45, 0.7461, 0.6295], ["P", "2i", 0.1281, 0.66, 0.3988]], "relaxed_in": "r²SCAN+rVV10", "starting_structure": "a calculated one from the Alexandria database"}, "values": {"filled_shells": {"Hg 5d": {"electrons_per_atom": 10.0, "centre_eV": -7.13, "lower_mark_eV": -8.0, "upper_mark_eV": -6.3}, "As 4s": {"electrons_per_atom": 1.8, "centre_eV": -11.11, "lower_mark_eV": -14.9, "upper_mark_eV": -4.3}, "As 4p": {"electrons_per_atom": 3.3, "centre_eV": -4.31, "lower_mark_eV": -9.8, "upper_mark_eV": -1.4}, "P 3p": {"electrons_per_atom": 3.4, "centre_eV": -4.57, "lower_mark_eV": -10.6, "upper_mark_eV": -1.6}}, "states_at_the_fermi_level_per_eV_per_atom": 0.28, "mean_states_per_eV_per_atom_in_ranges_from_the_fermi_level": {"−1.5 to 0 eV": 0.22, "−0.3 to 0 eV": 0.22, "0 to 0.3 eV": 0.38, "0 to 1.5 eV": 0.39}, "shares_at_the_fermi_level_percent": {"As 4p": 28, "P 3p": 26, "As 4s": 3, "Hg 5d": 1, "the rest": 42}, "states_at_the_fermi_level_per_eV_per_atom_of_its_element": {"Hg 5d": 0.008, "As 4s": 0.028, "As 4p": 0.24, "P 3p": 0.22}}, "ground_state": {"method": "r²SCAN+rVV10", "program": "our DFT code", "energy_above_hull_meV_per_atom": 105, "magnetic_order": "none"}, "notes_on_the_results": {"notes": ["Within 1.5 eV of the Fermi level the density of states, per eV and atom and averaged over about 0.1 eV, is highest (0.52) at the upper end of that range. Within 1.5 eV of the Fermi level it is lowest (0.18) at −0.40 eV.", "The rest of the states lies in shells that aren't named, such as most elements' outer s, or in no orbital, as between the atoms. At the Fermi level it is so large that the named shells are a poor description. Most metals' empty p shells aren't projected on, so their neighbours' counts and shares take in part of that weight.", "The remaining notes are on the crystal's structure and ground state.", "The crystal's relaxation moved far from the starting structure."]}, "run_times": {"this_property": ["Our DFT code, r²SCAN+rVV10 single point with density of states (6 atoms, 320 k-points, 2,250-point k-mesh for the density of states): 58 s on 16 vCPUs (Intel Xeon)."]}}